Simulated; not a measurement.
{"formula": "Cu3O3F", "space_group": "P-1", "property": "band gap", "method": {"name": "HSE06, without phonons or spin–orbit coupling", "program": "dft", "known_error": "In our tests on nine magnetic oxides of copper, HSE06's gap was always wider than the measured one, by 1.4 eV on average."}, "notes": ["Whether the gap is direct is judged in the zone of the magnetic cell, which is twice as large as the crystal's primitive cell and folds its bands.", "HSE06 can hold up moments and open a false gap in a compound of more than divalent copper that is really a metal.", "The remaining notes are on the crystal's structure and ground state.", "A non-collinear magnetic order, of which none was calculated, may be lower.", "r²SCAN can choose the wrong magnetic order, or give one to a crystal that really has none."], "values": {"band_gap_eV": 1.38, "gap_type": "indirect", "least_direct_gap_eV": 1.47, "sizes_of_the_largest_moments_within_atomic_spheres_μB": {"Cu": 0.71, "O": 0.16}}, "structure": {"cell": {"a": 5.218, "b": 5.339, "c": 5.957, "alpha": 65.58, "beta": 76, "gamma": 87.61}, "sites": [["Cu", "2i", 0.0577, 0.2408, 0.0027], ["Cu", "2i", 0.1381, 0.7401, 0.4805], ["Cu", "2i", 0.4358, 0.3416, 0.2694], ["O", "2i", 0.1115, 0.5561, 0.2702], ["O", "2i", 0.2759, 0.068, 0.2206], ["O", "2i", 0.2347, 0.8299, 0.7179], ["F", "2i", 0.3808, 0.3499, 0.7297]], "relaxed_in": "r²SCAN", "starting_structure": "a calculated one from the Alexandria database"}, "ground_state": {"method": "r²SCAN", "program": "dft", "energy_above_hull_meV_per_atom": 108, "band_gap_eV": 0.16, "magnetic_order": "antiferromagnetic"}, "run_times": {"this_property": ["HSE06 single point with band energies, 4 runs (28 atoms, 24 k-points, spin-polarised): from 94 s (bands at 7 k-points) to 1.9 min (bands at 15 k-points) on 16 vCPUs (AMD EPYC), summing to 6.7 min."]}}